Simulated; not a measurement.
{"formula": "YNi3Ga2", "space_group": "P6/mmm", "property": "orbital make-up of the electronic states", "method": {"name": "r²SCAN, with Löwdin's projections of the states", "program": "our DFT code", "known_error": "In our tests on 61 crystals, our DFT code and VASP agreed within 0.05 eV on a centre and 1 point on a share nine times in ten, but another choice of orbitals often changes a share by 10 to 60% of itself, and typically moves a centre by 0.1 eV, or by 0.3 for an early metal's d and 0.7 for a metal's p."}, "notes": ["Our DFT code projects the states on free atoms' orbitals, made orthogonal by Löwdin's method, and our own script averages over energy, so counts and shares are approximate.", "A shell's centre is the mean energy of the middle 80% of its filled states, over all its element's atoms, and its marks are the means around their 10% and 90% points. Its count includes its share of the bonds, so a formally empty shell has one too.", "Energies are from the Fermi level, and states are counted down to −12 eV, or −17 for Y 4d, Ga 4s and Ga 4p. A shell may have gaps between its marks, so its centre is a mean and needn't be a level. Weight in a distant band can pull a mark far out, and the centre too.", "Densities of states are of both spins, and are converged to about 5%, except beside narrow peaks and in dips. Those at the Fermi level are averaged over about 0.1 eV, so beside a steep edge they take in its tail.", "The rest of the states lies in shells that aren't named, such as most elements' outer s, or in no orbital, as between the atoms. Most metals' empty p shells aren't projected on, so their neighbours' counts and shares take in part of that weight.", "The d shell of Y is wide enough to take in part of the neighbours' states, so its weight in the filled states and at the Fermi level can be too high.", "The remaining notes are on the crystal's structure and ground state.", "A crystal with this formula and space group has been made, but this one began from another, predicted structure, and needn't have the same arrangement of atoms."], "structure": {"cell": {"a": 5.182, "c": 3.773}, "sites": [["Y", "1a", 0, 0, 0], ["Ni", "3g", 0.5, 0, 0.5], ["Ga", "2c", "1/3", "2/3", 0]], "relaxed_in": "r²SCAN", "starting_structure": "a calculated one from the Alexandria database"}, "values": {"filled_shells": {"Y 4d": {"electrons_per_atom": 2.1, "centre_eV": -2.73, "lower_mark_eV": -7.2, "upper_mark_eV": -0.4}, "Ni 3d": {"electrons_per_atom": 8.8, "centre_eV": -2.12, "lower_mark_eV": -3.5, "upper_mark_eV": -1.1}, "Ga 4s": {"electrons_per_atom": 1.2, "centre_eV": -7.33, "lower_mark_eV": -9.6, "upper_mark_eV": -3.0}, "Ga 4p": {"electrons_per_atom": 2.5, "centre_eV": -3.65, "lower_mark_eV": -7.2, "upper_mark_eV": -0.9}}, "states_at_the_fermi_level_per_eV_per_atom": 0.5, "mean_states_per_eV_per_atom_in_ranges_from_the_fermi_level": {"−1.5 to 0 eV": 0.97, "−0.3 to 0 eV": 0.45, "0 to 0.3 eV": 0.68, "0 to 1.5 eV": 0.56}, "shares_at_the_fermi_level_percent": {"Ni 3d": 44, "Ga 4p": 20, "Y 4d": 19, "Ga 4s": 2, "the rest": 14}, "states_at_the_fermi_level_per_eV_per_atom_of_its_element": {"Y 4d": 0.58, "Ni 3d": 0.44, "Ga 4s": 0.026, "Ga 4p": 0.3}}, "ground_state": {"method": "r²SCAN", "program": "our DFT code", "energy_above_hull_meV_per_atom": 9, "magnetic_order": "none"}, "notes_on_the_results": {"notes": ["Within 1.5 eV of the Fermi level the density of states, per eV and atom and averaged over about 0.1 eV, is highest (2.98) at −1.45 eV. It stays above half of that from −1.78 to −1.23 eV, which reaches beyond those 1.5 eV. Within 1.5 eV of the Fermi level it is lowest (0.18) at the upper end of that range.", "The remaining notes are on the crystal's structure and ground state.", "The crystal lies 9 meV per atom above another structure of this formula, one built by analogy with a form of TbNi₃Ga₂, in space group P-62m."]}, "run_times": {"this_property": ["Our DFT code, r²SCAN single point with density of states (6 atoms, 640 k-points, 3,825-point k-mesh for the density of states): 40 s on 4 vCPUs (Intel Xeon)."]}}